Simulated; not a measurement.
{"formula": "Pd2Pt2Au3", "space_group": "C2/m", "property": "orbital make-up of the electronic states", "method": {"name": "r²SCAN, with Löwdin's projections of the states", "program": "our DFT code", "known_error": "In our tests on 61 crystals, our DFT code and VASP agreed within 0.05 eV on a centre and 1 point on a share nine times in ten, but another choice of orbitals often changes a share by 10 to 60% of itself, and typically moves a centre by 0.1 eV, or by 0.3 for an early metal's d and 0.7 for a metal's p."}, "notes": ["Our DFT code projects the states on free atoms' orbitals, made orthogonal by Löwdin's method, and our own script averages over energy, so counts and shares are approximate.", "A shell's centre is the mean energy of the middle 80% of its filled states, over all its element's atoms, and its marks are the means around their 10% and 90% points. Its count includes its share of the bonds, so a formally empty shell has one too.", "Energies are from the Fermi level, and states are counted down to −12 eV. A shell may have gaps between its marks, so its centre is a mean and needn't be a level. Weight in a distant band can pull a mark far out, and the centre too.", "Densities of states are of both spins, and are converged to about 5%, except beside narrow peaks and in dips. Those at the Fermi level are averaged over about 0.1 eV, so beside a steep edge they take in its tail.", "The rest of the states lies in shells that aren't named, such as most elements' outer s, or in no orbital, as between the atoms. Most metals' empty p shells aren't projected on, so their neighbours' counts and shares take in part of that weight.", "These states are calculated without spin–orbit coupling, which would split Au 5d and Pt 5d."], "structure": {"cell": {"a": 12.452, "b": 2.819, "c": 6.928, "beta": 112.11}, "sites": [["Pd", "4i", 0.1426, 0, 0.4319], ["Pt", "4i", 0.4329, 0, 0.2922], ["Au", "2a", 0, 0, 0], ["Au", "4i", 0.2824, 0, 0.8499]], "relaxed_in": "r²SCAN", "starting_structure": "a calculated one from the Alexandria database"}, "values": {"filled_shells": {"Pd 4d": {"electrons_per_atom": 9.3, "centre_eV": -2.3, "lower_mark_eV": -4.8, "upper_mark_eV": -0.4}, "Pt 5d": {"electrons_per_atom": 9.1, "centre_eV": -2.65, "lower_mark_eV": -5.3, "upper_mark_eV": -0.4}, "Au 5d": {"electrons_per_atom": 9.7, "centre_eV": -4.11, "lower_mark_eV": -6.1, "upper_mark_eV": -1.6}}, "states_at_the_fermi_level_per_eV_per_atom": 0.92, "mean_states_per_eV_per_atom_in_ranges_from_the_fermi_level": {"−1.5 to 0 eV": 1.46, "−0.3 to 0 eV": 1.37, "0 to 0.3 eV": 0.58, "0 to 1.5 eV": 0.35}, "shares_at_the_fermi_level_percent": {"Pt 5d": 42, "Pd 4d": 38, "Au 5d": 10, "the rest": 9}, "states_at_the_fermi_level_per_eV_per_atom_of_its_element": {"Pd 4d": 1.22, "Pt 5d": 1.37, "Au 5d": 0.22}}, "ground_state": {"method": "r²SCAN", "program": "our DFT code", "energy_above_hull_meV_per_atom": 69, "magnetic_order": "none"}, "notes_on_the_results": {"notes": ["Within 1.5 eV of the Fermi level the density of states, per eV and atom and averaged over about 0.1 eV, is highest (1.81) at −0.45 eV. Within 1.5 eV of the Fermi level it is lowest (0.27) at the upper end of that range."]}, "run_times": {"this_property": ["Our DFT code, r²SCAN single point with density of states (7 atoms, 1,014 k-points, 5,760-point k-mesh for the density of states): 52 s on 16 vCPUs (AMD EPYC)."]}}